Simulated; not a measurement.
{"material": "NbS on 4H-SiC(000-1)", "family": "contacts to silicon carbide", "design": {"semiconductor": "4H-SiC", "face": "(000-1)", "contact": "NbS"}, "name": "NbS on 4H-SiC(000-1)", "semiconductor": "4H-SiC", "semiconductor_face": "(000-1)", "contact": "NbS", "contact_structure": "relaxed from COD 1539266", "contact_space_group": "P6_3/mmc", "spin": "none, so any magnetic order is left out", "terminating_element": null, "segregated_element": null, "method": "Periodic cells of alternating semiconductor and contact, each with two interfaces and its own orientation of the contact, which takes the strain. The learned potential PET-MAD chose each cell's endings and arrangement. Our DFT code then relaxed all but the semiconductor's middle in r²SCAN (PAW, 480 eV). A barrier joins r²SCAN's Fermi level to the bulk's HSE06 band edges through the electrostatic potential in that middle, with spin–orbit coupling in the valence edge. It is the named face's, and the interface energy is the mean of that face's and the opposite one's. The interface energy is against the bulk semiconductor and the strained contact, whose strain energy is the learned potential's, at the chemical potentials given, which are in the middle of any range that is left free, and against the pure element for any added atoms. That with no reservoir has each cell at the potentials that favour it least, of those that the two crystals allow. A relaxation has settled once its forces are under 0.12 eV/Å and the next step promises under 0.03 eV, or once they are under 0.35 eV/Å and two steps have gained under 0.03 eV.", "check_against_measurements": {"summary": "This method failed its comparison with measurements on such contacts. Against 8 published barriers of cleanly laid or reacted contacts on bare 6H-SiC, it was 0.39 eV off (root mean square), and 0.18 eV too high on average. Seven more, on oxygen-covered 3C-SiC, were 0.71 eV too low. Over all 15, the difference between two contacts was 0.51 eV off, which is worse than the 0.41 eV of predicting none, and had the right sign in only 12 of 23 pairs that differ by 0.2 eV or more. Most compounds, and interface energies, are unchecked. The calculated gaps are 0.11 to 0.14 eV under the measured ones in Hara's thesis (Kyoto University). So these values are this method's, and aren't known to be a real contact's.", "properties": {}}, "notes": ["with one cell, the barrier is that of the arrangement found, and another search could give a different one", "on this polar face the barrier is rough, as the potential's slope in the semiconductor's middle is followed in a straight line to the face", "every interface is clean and at 0 K; the search lets the outer 3 to 4 Å of each crystal mix, which for a reactive metal can take up most or all of the contact, as that may be only 11 Å thick", "the search is short and can miss the lowest arrangement, and the barriers have no image lowering or band bending", "the k-mesh is shifted to leave out the zone's centre, so states at a band's very edge aren't sampled; a negative barrier means that the Fermi level lies in the band, and its size is rough", "VASP supplied the band edges' small steps from the k-mesh to the true extrema, and the spin–orbit shift", "the search could add or remove outer atoms, so the element that meets the contact needn't be the one that usually ends this face"], "electron_barrier_eV": 1.64, "hole_barrier_eV": 1.5, "hse06_band_gap_eV": 3.14, "interface_energy_J_per_m2": 1.59, "interface_energy_with_no_reservoir_J_per_m2": 1.93, "values_are": "means over the cells", "cells_without_a_result": 0, "barrier_standard_error_eV": 0.27, "barrier_standard_error_is": "from the 0.27 eV by which such a contact's cells usually scatter", "chemical_potentials_against_the_elements_eV": {"Si": -0.36, "C": -0.36, "Nb": -1.07, "S": -1.07}, "cells": [{"contact_face": "(0001)", "contact_strains_percent": [-6.7, -6.7], "area_angstrom2": 24.6, "formula": "C27Nb11S12Si27", "electron_barrier_eV": 1.64, "hole_barrier_eV": 1.5, "interface_energy_J_per_m2": 1.59, "rough_electron_barrier_at_the_opposite_face_eV": -0.28, "k_mesh": [6, 6, 1], "largest_force_eV_per_angstrom": 0.089, "relaxation_settled": true, "thickest_mixed_layer_angstrom": 0.0, "contact_atoms": 23, "contact_atoms_over_3.6_angstrom_from_the_semiconductors": 15, "structure_from_the_learned_potential": {"lattice_angstrom": [[4.614, 2.664, 0.0], [-4.614, 2.664, 0.0], [-3.08, -0.019, 36.895]], "species": ["Nb", "Nb", "Nb", "S", "S", "S", "Si", "Si", "Si", "C", "C", "C", "Si", "Si", "Si", "C", "C", "C", "Si", "Si", "Si", "C", "C", "C", "Si", "Si", "Si", "C", "C", "C", "Si", "Si", "Si", "C", "C", "C", "Si", "Si", "Si", "C", "C", "C", "Si", "Si", "Si", "C", "C", "C", "Si", "Si", "Si", "C", "C", "C", "Si", "Si", "Si", "C", "C", "C", "Nb", "Nb", "S", "S", "S", "Nb", "Nb", "Nb", "S", "S", "S", "Nb", "Nb", "Nb", "S", "S", "S"], "cartesian_positions_angstrom": [[0.004, 1.79, -14.179], [3.08, 1.79, -14.178], [-3.071, 1.79, -14.179], [0.006, 0.011, -12.541], [-1.532, 2.675, -12.541], [1.544, 2.675, -12.541], [1.539, 2.666, -10.343], [-4.612, 2.666, -10.343], [-1.537, 2.665, -10.343], [-3.075, 3.553, -9.79], [-1.537, 0.889, -9.79], [0.0, 3.553, -9.79], [-3.075, 3.553, -7.853], [0.001, 3.553, -7.853], [3.076, 3.553, -7.853], [0.0, 1.778, -7.267], [-1.538, 4.441, -7.268], [1.538, 4.441, -7.267], [-0.0, 1.777, -5.343], [1.537, 4.441, -5.343], [-1.538, 4.441, -5.343], [1.538, 0.889, -4.735], [-1.539, 0.89, -4.735], [-0.001, 3.552, -4.735], [1.538, 0.888, -2.832], [-1.538, 0.888, -2.832], [0.0, 3.552, -2.832], [-1.538, 2.664, -2.209], [0.0, 0.0, -2.209], [1.538, 2.664, -2.209], [-1.538, 2.664, -0.315], [0.0, 0.0, -0.315], [1.538, 2.664, -0.315], [1.538, 0.888, 0.315], [-1.538, 0.888, 0.315], [0.0, 3.552, 0.315], [1.538, 0.888, 2.203], [-1.538, 0.888, 2.203], [0.0, 3.552, 2.203], [0.0, 1.776, 2.826], [1.538, 4.44, 2.826], [-1.538, 4.44, 2.826], [0.0, 1.775, 4.721], [1.537, 4.439, 4.718], [-1.538, 4.44, 4.718], [1.54, 0.886, 5.354], [-1.54, 0.887, 5.354], [-0.001, 3.553, 5.354], [3.072, 3.548, 7.235], [-3.073, 3.548, 7.235], [-0.001, 3.555, 7.235], [1.526, 2.656, 7.864], [-0.0, 0.011, 7.864], [-1.527, 2.656, 7.864], [1.49, 2.634, 9.756], [0.0, 0.053, 9.757], [-1.488, 2.633, 9.757], [3.025, 3.519, 10.391], [0.001, 3.608, 10.391], [-3.024, 3.52, 10.391], [3.076, 1.773, 12.01], [-3.076, 1.774, 12.01], [1.494, 0.911, 13.679], [-1.495, 0.91, 13.68], [0.001, 3.499, 13.681], [3.075, 1.776, 15.424], [-0.002, 1.775, 15.426], [-3.075, 1.775, 15.425], [-1.54, 2.663, 17.243], [0.0, -0.006, 17.242], [1.541, 2.663, 17.242], [3.076, 1.773, 19.044], [-0.0, 1.773, 19.043], [-3.076, 1.773, 19.044], [1.537, 0.885, 20.807], [-1.537, 0.885, 20.807], [0.0, 3.548, 20.807]]}, "structure_relaxed_in_r2scan": {"lattice_angstrom": [[4.614, 2.664, 0.0], [-4.614, 2.664, 0.0], [-3.079, -0.003, 36.808]], "species": ["Nb", "Nb", "Nb", "S", "S", "S", "Si", "Si", "Si", "C", "C", "C", "Si", "Si", "Si", "C", "C", "C", "Si", "Si", "Si", "C", "C", "C", "Si", "Si", "Si", "C", "C", "C", "Si", "Si", "Si", "C", "C", "C", "Si", "Si", "Si", "C", "C", "C", "Si", "Si", "Si", "C", "C", "C", "Si", "Si", "Si", "C", "C", "C", "Si", "Si", "Si", "C", "C", "C", "Nb", "Nb", "S", "S", "S", "Nb", "Nb", "Nb", "S", "S", "S", "Nb", "Nb", "Nb", "S", "S", "S"], "cartesian_positions_angstrom": [[0.006, 1.774, -14.215], [3.074, 1.776, -14.214], [-3.068, 1.784, -14.216], [0.004, -0.003, -12.55], [-1.534, 2.662, -12.549], [1.541, 2.662, -12.55], [1.539, 2.664, -10.368], [-4.613, 2.664, -10.368], [-1.537, 2.664, -10.368], [-3.075, 3.553, -9.78], [-1.537, 0.889, -9.781], [0.001, 3.553, -9.781], [-3.075, 3.554, -7.867], [0.0, 3.554, -7.867], [3.076, 3.554, -7.867], [0.0, 1.778, -7.259], [-1.538, 4.442, -7.259], [1.538, 4.442, -7.259], [0.0, 1.777, -5.351], [1.538, 4.441, -5.351], [-1.538, 4.441, -5.351], [1.538, 0.888, -4.732], [-1.538, 0.889, -4.732], [-0.0, 3.552, -4.732], [1.538, 0.888, -2.832], [-1.538, 0.888, -2.832], [0.0, 3.552, -2.832], [-1.538, 2.664, -2.209], [0.0, 0.0, -2.209], [1.538, 2.664, -2.209], [-1.538, 2.664, -0.315], [0.0, 0.0, -0.315], [1.538, 2.664, -0.315], [1.538, 0.888, 0.315], [-1.538, 0.888, 0.315], [0.0, 3.552, 0.315], [1.538, 0.888, 2.203], [-1.538, 0.888, 2.203], [0.0, 3.552, 2.203], [0.0, 1.776, 2.826], [1.538, 4.44, 2.826], [-1.538, 4.44, 2.826], [0.0, 1.776, 4.731], [1.538, 4.44, 4.728], [-1.538, 4.44, 4.728], [1.54, 0.887, 5.353], [-1.54, 0.886, 5.352], [0.0, 3.555, 5.352], [3.074, 3.551, 7.251], [-3.074, 3.551, 7.252], [0.001, 3.555, 7.251], [1.528, 2.659, 7.864], [-0.001, 0.012, 7.864], [-1.527, 2.659, 7.863], [1.495, 2.639, 9.771], [0.0, 0.05, 9.771], [-1.494, 2.639, 9.77], [3.028, 3.524, 10.388], [0.0, 3.608, 10.392], [-3.027, 3.524, 10.389], [3.071, 1.775, 12.032], [-3.07, 1.775, 12.032], [1.469, 0.924, 13.654], [-1.469, 0.924, 13.654], [0.0, 3.469, 13.646], [3.084, 1.768, 15.396], [0.0, 1.781, 15.439], [-3.084, 1.768, 15.396], [-1.552, 2.667, 17.179], [0.0, -0.024, 17.178], [1.552, 2.667, 17.179], [3.074, 1.774, 18.967], [-0.006, 1.754, 18.967], [-3.067, 1.763, 18.967], [1.536, 0.872, 20.739], [-1.536, 0.872, 20.74], [0.0, 3.533, 20.736]]}}], "notes_on_the_results": {"notes": ["the search could add or remove atoms at the chemical potentials given, as if from a reservoir, and the interface energy includes what that gained; had the two crystals been their only source, with pure elements left over, the same cells would give 1.93 J/m², or less if those elements reacted in turn"]}, "run_times": ["structure search with the learned potential PET-MAD, 2 runs (77 to 173 atoms): 460 to 963 s each on 16 vCPUs (AMD EPYC).", "r²SCAN relaxation in our DFT code (77 atoms): 105 s on 16 vCPUs (Intel Xeon).", "r²SCAN single point in our DFT code (77 atoms): 190 s on 16 vCPUs (Intel Xeon)."]}